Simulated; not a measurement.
{"series": "Mn adatoms on free-standing monolayers", "what_changes": "the monolayer", "about": "These values are gathered from the members' own records, and the series may have further members that aren't given here. A pair of members is compared in the methods that have both. The methods disagree on it if two put it in opposite orders, each by more than any stated margin, and it's otherwise too close to tell if one is within that margin. Signs are counted likewise. A percentage is null where the mean size is within the margin. Agreement between methods doesn't show that they're right.", "quantities": [{"quantity": "barrier for hopping, in the easiest direction, in eV", "methods_and_checks": ["Plane-wave PAW in the DFT code. Sites and paths were searched on a learned potential that was corrected to each member's first method, and were converged in every semilocal one, while any hybrid's values are single points. A barrier for hopping is the highest saddle on the lowest route that was found from the adatom's lowest site to a copy of it, less that site's energy. On flat faces, mostly of metals, r²SCAN+rVV10's barriers have a median error of 26% against 87 measurements, which misses our mark of 20%. Only 9 of them weren't on metals."], "members": [{"member": "graphene", "note": "Its own record lists a doubt.", "r²SCAN+rVV10": 0.125, "rev-vdW-DF2": 0.04, "PBEsol": 0.119}, {"member": "monolayer 1T-HfSe₂", "note": "Its own record lists a doubt.", "r²SCAN+rVV10": 0.543, "HSE06": 0.476}, {"member": "monolayer 1T-HfS₂", "note": "Its own record lists a doubt.", "r²SCAN+rVV10": 0.613, "HSE06": 0.516}, {"member": "monolayer 1T-PtS₂", "note": "Its own record lists a doubt.", "r²SCAN+rVV10": 1.146, "HSE06": 1.188}, {"member": "monolayer 1T-SnS₂", "note": "Its own record lists a doubt.", "r²SCAN+rVV10": 1.114, "HSE06": 1.184}, {"member": "monolayer 1T-ZrS₂", "note": "Its own record lists a doubt.", "r²SCAN+rVV10": 0.667, "HSE06": 0.595}, {"member": "monolayer MoSe₂", "note": "Its own record lists a doubt.", "r²SCAN+rVV10": 0.216, "HSE06": 0.166}, {"member": "monolayer MoS₂", "note": "Its own record lists a doubt.", "r²SCAN+rVV10": 0.216, "PBEsol": 0.654, "HSE06": 0.185}, {"member": "monolayer MoTe₂", "note": "Its own record lists a doubt.", "r²SCAN+rVV10": 0.247, "HSE06": 0.286}, {"member": "monolayer WSe₂", "note": "Its own record lists a doubt.", "r²SCAN+rVV10": 0.13, "HSE06": 0.008}, {"member": "monolayer WS₂", "note": "Its own record lists a doubt.", "r²SCAN+rVV10": 0.142, "rev-vdW-DF2": 0.286, "PBEsol": 0.587, "HSE06": 0.005}, {"member": "monolayer h-BN", "note": "Its own record lists a doubt.", "r²SCAN+rVV10": 0.002, "rev-vdW-DF2": 0.001, "PBEsol": 0.003, "HSE06": 0.013}]}, {"quantity": "adsorption energy, in eV", "methods_and_checks": ["Plane-wave PAW in the DFT code. Sites and paths were searched on a learned potential that was corrected to each member's first method, and were converged in every semilocal one, while any hybrid's values are single points. An adsorption energy is from the clean slab and the free atom, and is negative where the atom binds. Against 26 measured adsorption energies of metal atoms, nearly all on metals, r²SCAN+rVV10's median error is 26% (0.53 eV; always guessing the measured median gives 15%), and it binds too strongly in 21. That misses our mark of 10%."], "members": [{"member": "graphene", "note": "Its own record lists a doubt.", "r²SCAN+rVV10": -0.407, "rev-vdW-DF2": -0.196, "PBEsol": -0.48}, {"member": "monolayer 1T-HfSe₂", "note": "Its own record lists a doubt.", "r²SCAN+rVV10": -2.178, "HSE06+D3(BJ)": -1.817}, {"member": "monolayer 1T-HfS₂", "note": "Its own record lists a doubt.", "r²SCAN+rVV10": -2.396, "HSE06+D3(BJ)": -1.946}, {"member": "monolayer 1T-PtSe₂", "note": "Its own record lists a doubt, and the adatom is only metastable on the surface. A rearranged structure has an adsorption energy of -2.58 eV in r²SCAN+rVV10.", "r²SCAN+rVV10": -2.073, "rev-vdW-DF2": -2.15, "PBEsol": -2.664, "HSE06+D3(BJ)": -1.949}, {"member": "monolayer 1T-PtS₂", "note": "Its own record lists a doubt.", "r²SCAN+rVV10": -2.877, "HSE06+D3(BJ)": -2.586}, {"member": "monolayer 1T-SnS₂", "note": "Its own record lists a doubt.", "r²SCAN+rVV10": -3.29, "HSE06+D3(BJ)": -3.022}, {"member": "monolayer 1T-ZrS₂", "note": "Its own record lists a doubt.", "r²SCAN+rVV10": -2.866, "HSE06+D3(BJ)": -2.443}, {"member": "monolayer MoSe₂", "note": "Its own record lists a doubt.", "r²SCAN+rVV10": -0.88, "HSE06+D3(BJ)": -0.798}, {"member": "monolayer MoS₂", "note": "Its own record lists a doubt.", "r²SCAN+rVV10": -1.05, "rev-vdW-DF2": -1.152, "PBEsol": -1.659, "HSE06+D3(BJ)": -0.914}, {"member": "monolayer MoTe₂", "note": "Its own record lists a doubt.", "r²SCAN+rVV10": -0.873, "HSE06+D3(BJ)": -0.941}, {"member": "monolayer WSe₂", "note": "Its own record lists a doubt.", "r²SCAN+rVV10": -0.526, "HSE06+D3(BJ)": -0.435}, {"member": "monolayer WS₂", "note": "Its own record lists a doubt.", "r²SCAN+rVV10": -0.649, "rev-vdW-DF2": -0.726, "PBEsol": -1.236, "HSE06+D3(BJ)": -0.442}, {"member": "monolayer h-BN", "note": "Its own record lists a doubt.", "r²SCAN+rVV10": -0.166, "rev-vdW-DF2": -0.16, "PBEsol": -0.082, "HSE06+D3(BJ)": -0.315}]}]}